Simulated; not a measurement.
{"formula": "RbAuSe3", "space_group": "C2/c", "property": "orbital make-up of the electronic states", "method": {"name": "r²SCAN+rVV10, with Löwdin's projections of the states", "program": "our DFT code", "known_error": "In our tests on 61 crystals, our DFT code and VASP agreed within 0.05 eV on a centre and 1 point on a share nine times in ten, but another choice of orbitals often changes a share by 10 to 60% of itself, and typically moves a centre by 0.1 eV, or by 0.3 for an early metal's d and 0.7 for a metal's p."}, "notes": ["Our DFT code projects the states on free atoms' orbitals, made orthogonal by Löwdin's method, and our own script averages over energy, so counts and shares are approximate.", "A shell's centre is the mean energy of the middle 80% of its filled states, over all its element's atoms, and its marks are the means around their 10% and 90% points. Its count includes its share of the bonds, so a formally empty shell has one too.", "Energies are from the valence-band top, and states are counted down to −12 eV, or −17 for Rb 4p and Se 4p. A shell may have gaps between its marks, so its centre is a mean and needn't be a level. Weight in a distant band can pull a mark far out, and the centre too.", "The shares of the highest filled and the lowest empty state are means over any states that are degenerate with them. Those within 0.3 eV can differ, since a flatter band nearby can outweigh that state.", "The rest of the states lies in shells that aren't named, such as most elements' outer s, or in no orbital, as between the atoms. Most metals' empty p shells aren't projected on, so their neighbours' counts and shares take in part of that weight.", "These states are calculated without spin–orbit coupling, which would split Au 5d, Rb 4p and Se 4p.", "The remaining notes are on the crystal's structure and ground state.", "The gap in r²SCAN+rVV10 is typically 20 to 30% too narrow, by our tests."], "values": {"filled_shells": {"Rb 4p": {"electrons_per_atom": 6.0, "centre_eV": -10.75, "lower_mark_eV": -10.9, "upper_mark_eV": -10.6}, "Au 5d": {"electrons_per_atom": 9.6, "centre_eV": -3.33, "lower_mark_eV": -4.9, "upper_mark_eV": -1.9}, "Se 4p": {"electrons_per_atom": 4.4, "centre_eV": -2.68, "lower_mark_eV": -5.9, "upper_mark_eV": -0.5}}, "shares_within_0.3_eV_of_the_valence_band_top_percent": {"Se 4p": 81, "Au 5d": 8, "the rest": 11}, "shares_within_0.3_eV_of_the_conduction_band_bottom_percent": {"Se 4p": 77, "Au 5d": 5, "the rest": 18}, "shares_of_the_highest_filled_state_percent": {"Se 4p": 77, "Au 5d": 12, "the rest": 11}, "shares_of_the_lowest_empty_state_percent": {"Se 4p": 64, "Au 5d": 10, "the rest": 26}}, "structure": {"cell": {"a": 6.577, "b": 12.348, "c": 7.556, "beta": 105.26}, "sites": [["Rb", "4e", 0, 0.1604, 0.25], ["Au", "4e", 0, 0.4356, 0.25], ["Se", "4e", 0, 0.8023, 0.25], ["Se", "8f", 0.2427, 0.4217, 0.0591]], "relaxed_in": "r²SCAN+rVV10", "starting_structure": "a calculated one, made by putting other elements into a structure from the Materials Project or the Crystallography Open Database and relaxing it with the learned potential PET-OMat"}, "ground_state": {"method": "r²SCAN+rVV10", "program": "our DFT code", "energy_above_hull_meV_per_atom": 33, "magnetic_order": "none"}, "notes_on_the_results": {"notes": ["The highest energy at which Rb 4p holds most of the states is −10.52 eV, and the next band begins 4.65 eV above that."]}, "run_times": {"this_property": ["Our DFT code, r²SCAN+rVV10 single point with density of states (10 atoms, 100 k-points, 800-point k-mesh for the density of states): 56 s on 16 vCPUs (Intel Xeon)."]}}